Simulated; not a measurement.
{"formula": "MnNiRhPt", "space_group": "Pmmm", "property": "plasma frequency and Fermi velocity", "method": {"name": "r²SCAN", "program": "The DFT code and BoltzTraP2 26.3.1", "known_error": "In our tests on 28 metals, its plasma frequencies missed the measured ones by 13% in the median and were mostly too high, most of all in the magnets Fe and FeSn, at 1.7 and 2.6 times the measured."}, "notes": ["BoltzTraP2 interpolated the bands from 5814 irreducible k-points. The sums over the Fermi surface are at 300 K, without spin–orbit coupling. The plasma frequency is Drude's, unscreened. All electrons are taken to have one mean free path λ, which isn't calculated. Correlations that make electrons heavier are left out.", "These are the figures of the magnetic order that is given, and can change much with that order.", "The remaining notes are on the crystal's structure and ground state.", "r²SCAN can give a metal moments that are too large, or that the real one lacks, and can choose the wrong order."], "caution": "The crystal's structure or ground state is in some doubt; see the notes after the results.", "values": {"plasma_frequency_eV": 4.36, "rms_fermi_velocity_1e5_m_per_s": 3.77, "resistivity_times_mean_free_path_1e-16_ohm_m2": 11.0, "lowest_plasma_frequency_eV": 3.99, "highest_plasma_frequency_eV": 4.72, "resistivity_times_mean_free_path_along_best_axis_1e-16_ohm_m2": 10.1, "resistivity_times_mean_free_path_along_worst_axis_1e-16_ohm_m2": 12.1, "spin_polarisation_of_current_percent": -4}, "structure": {"cell": {"a": 3.602, "b": 3.825, "c": 3.895}, "sites": [["Mn", "1a", 0, 0, 0], ["Ni", "1g", 0, 0.5, 0.5], ["Rh", "1f", 0.5, 0.5, 0], ["Pt", "1d", 0.5, 0, 0.5]], "relaxed_in": "r²SCAN", "starting_structure": "a calculated one from the Open Quantum Materials Database"}, "ground_state": {"method": "r²SCAN", "program": "dft", "energy_above_hull_meV_per_atom": 50, "magnetic_order": "ferrimagnetic"}, "notes_on_the_results": {"notes": ["The plasma frequency is 4.72 eV along b, 4.34 along a and 3.99 along c, with a root mean square of 4.36.", "The resistivity times λ is 10.1 × 10⁻¹⁶ Ω m² along b, 10.9 along a and 12.1 along c, with a harmonic mean of 11.0.", "The mean plasma frequency is 3.03 eV for the majority spin and 3.14 eV for the minority spin, which add in squares. In these sums the two spins have 0.24 and 0.45 states per eV and atom, with root-mean-square velocities of 4.42 and 3.37 × 10⁵ m/s. With one relaxation time, the current's spin polarisation is 4%, in favour of the minority spin.", "The remaining notes are on the crystal's structure and ground state.", "In its magnetic order, a distortion shifts atoms by up to 0.01 Å, which is averaged out in the structure that is given."]}, "run_times": {"this_property": ["r²SCAN single point with band energies, 23 runs (8 atoms, 784 k-points, spin-polarised): from 14 s (bands at 529 k-points) to 30 s (bands at 320 k-points) on 16 vCPUs (AMD EPYC), summing to 9.0 min.", "BoltzTraP2, band interpolation and Boltzmann transport, 4 runs (8 atoms, 17 bands): from 13 s (126 irreducible k-points) to 44 s (2,112 irreducible k-points) on 4 vCPUs, summing to 85 s.", "BoltzTraP2, band interpolation and Boltzmann transport (8 atoms, 17 bands, 5,814 irreducible k-points): 98 s on 32 vCPUs (AMD EPYC).", "Together these used 3.4 vCPU-hours."]}}